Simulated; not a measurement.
{"formula": "TlCdMoF7", "space_group": "Cmcm", "property": "magnetic ordering temperature, exchange couplings and magnons", "method": {"name": "r²SCAN+U (U = 2.7 eV on Mo) fit to collinear orders' energies, with a classical Monte Carlo", "program": "The DFT code and UppASD 6.0.2", "known_error": "On oxides and fluorides with a U it was mostly too low, and came within a quarter of the measured ordering temperature for 7 of 9 in our first test but only 1 of 11 in a second, where it gave 0.1 to 2 times the measured one, and it was far too high for a ferromagnetic iodide."}, "notes": ["These values belong to the calculated collinear order, which may well not be the real one, and another order would have others.", "The couplings are from the energies of collinear orders, with the relaxed crystal held. 15 runs were made, in cells of up to 40 atoms. The k-meshes have 16 to 45 points.", "The model leaves out anisotropy, which can hold a collinear order against a small gain.", "The Curie–Weiss temperature is much rougher than an ordering temperature, and can have the wrong sign where couplings compete.", "A coupling's neighbours are the number of such pairs that an atom of its first site has, on average.", "With the same couplings, quantum spins S would have mean-field and Curie–Weiss temperatures (S + 1)/S times as large as these classical ones.", "With a U the couplings and magnons may still be too strong. Classical spins order too low, which can hide that in the temperature.", "The values leave out spin–orbit coupling.", "The remaining notes are on the crystal's structure and ground state.", "The gap in r²SCAN+U may be too narrow, but a U on Mo or W can also open a gap in a crystal that is really a metal.", "r²SCAN+U can choose the wrong magnetic order, or give one to a crystal that really has none."], "caution": "The crystal's structure or ground state is in some doubt; see the notes after the results.", "values": {"curie_temperature_K": null, "mean_field_temperature_K": null, "curie_weiss_temperature_K": 0.14, "model_keeps_the_order": false, "magnon_bandwidth_meV": null, "mean_spins_with_what_they_induce_μB": {"Mo": 2.0}, "chief_couplings": [{"pair": "Mo–Mo", "distance_Å": 5.54, "neighbours": 4, "J_meV": 0.03}, {"pair": "Mo–Mo", "distance_Å": 6.01, "neighbours": 2, "J_meV": 0.02}, {"pair": "Mo–Mo", "distance_Å": 6.41, "neighbours": 4, "J_meV": -0.02}, {"pair": "Mo–Mo", "distance_Å": 6.76, "neighbours": 2, "J_meV": -0.01}, {"pair": "Mo–Mo", "distance_Å": 7.87, "neighbours": 2, "J_meV": 0.01}, {"pair": "Mo–Mo", "distance_Å": 8.46, "neighbours": 2, "J_meV": -0.01}]}, "structure": {"cell": {"a": 6.756, "b": 10.905, "c": 8.46}, "sites": [["Tl", "4a", 0, 0, 0], ["Cd", "4c", 0, 0.3095, 0.25], ["Mo", "4c", 0, 0.6956, 0.25], ["F", "4c", 0, 0.5144, 0.25], ["F", "8f", 0, 0.298, 0.5118], ["F", "8g", 0.1731, 0.8488, 0.25], ["F", "8g", 0.2109, 0.1428, 0.25]], "relaxed_in": "r²SCAN+U (U = 2.7 eV on Mo)", "starting_structure": "a calculated one from the Open Quantum Materials Database"}, "ground_state": {"method": "r²SCAN+U", "program": "dft", "energy_above_hull_meV_per_atom": 0, "magnetic_order": "ferromagnetic", "kind_of_order_is_decided_in_this_method": false}, "notes_on_the_results": {"notes": ["They are fitted to E = −Σ J e·e over pairs of unit vectors, so a positive J favours parallel spins. There are 6 couplings, out to 8.5 Å, which take in those of longer bonds. The fit misses the energies by 0.00 meV per spin, where those energies span 0.21 meV per spin.", "All of one atom's couplings add up to: Mo +0.04 meV.", "Cooled in UppASD, the model ends in a spiral with a period of about 11 Å, 0.03 meV per spin below this order. That gain is 64.5% of the cooled state's energy. In that state the Mo–Mo pairs at 6.01 Å that are parallel in this order have a mean cosine of −0.84, and the Mo–Mo pairs at 6.41 Å that are parallel in this order have a mean cosine of −1.00.", "In a classical Monte Carlo (UppASD) the cooled state orders at 0.18 K, against 0.41 K in mean field. Since that state isn't the collinear order that was calculated, neither of its temperatures is given as a value.", "The remaining notes are on the crystal's structure and ground state.", "The magnetic order is undecided, since the lowest states are too close to rank with confidence.", "The gap depends on the order: in r²SCAN+U and on the same k-points, another state, with opposed spins and no net moment, has a gap that is 0.16 eV wider."]}, "run_times": {"this_property": ["r²SCAN+U single point, 2 runs (20 atoms, 45 k-points, spin-polarised): 12 to 16 s each on 4 vCPUs (AMD EPYC).", "r²SCAN+U single point, 13 runs (40 atoms, spin-polarised): from 17 s to 68 s (both of those: 24 k-points) on 16 vCPUs (Intel Xeon), summing to 6.1 min.", "UppASD, classical Heisenberg Monte Carlo temperature scan with the model's ground state (2 spins and 16 couplings per cell, supercells of some thousands of spins): 38 s on 16 vCPUs (AMD EPYC).", "Together these used 1.8 vCPU-hours."]}}